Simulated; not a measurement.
{"formula": "Rb4CoSi2O7", "space_group": "P-1", "property": "refractive index and optical absorption", "method": {"name": "r²SCAN+U by independent particles, moved to HSE06's gap, without excitons, local fields, phonons or spin–orbit coupling", "program": "dft", "known_error": "We have no test on magnets, and in our tests on 54 other crystals with direct gaps over 1.2 eV, it missed the refractive index measured below the gap by 3% on average."}, "notes": ["In a magnet one shift for all transitions is crude, and those within an ion's own shell, which colour many such crystals, are missing.", "The onsets share the error of HSE06's gap. In our tests on 44 magnetic insulators of 3d metals, HSE06 missed the measured gap, mostly an edge of absorption, by 0.7 eV on average, and was usually too wide.", "The remaining notes are on the crystal's structure and ground state.", "In our tests on oxides, the gap in r²SCAN with a U missed measured ones by 0.5 eV on average, and was about as often too wide as too narrow.", "r²SCAN+U can choose the wrong magnetic order, or give one to a crystal that really has none."], "caution": "The crystal's structure or ground state is in some doubt; see the notes after the results.", "structure": {"cell": {"a": 6.336, "b": 7.066, "c": 7.141, "alpha": 113.85, "beta": 100.72, "gamma": 107.23}, "sites": [["Rb", "2i", 0.1824, 0.4273, 0.7806], ["Rb", "2i", 0.4238, 0.9543, 0.7179], ["Co", "1a", 0, 0, 0], ["Si", "2i", 0.2847, 0.4222, 0.2766], ["O", "1h", 0.5, 0.5, 0.5], ["O", "2i", 0.032, 0.2643, 0.2733], ["O", "2i", 0.2933, 0.6433, 0.2613], ["O", "2i", 0.3171, 0.232, 0.0673]], "relaxed_in": "r²SCAN+U (U = 2.3 eV on Co)", "starting_structure": "a calculated one from the Open Quantum Materials Database"}, "values": {"refractive_index_at_long_wavelengths": 1.59, "electronic_permittivity": 2.54, "refractive_index_at_589_nm": 1.61, "refractive_index_at_589_nm_by_polarisation": {"at 10° from c": 1.59, "at 13° from a": 1.6, "at 49° from b": 1.64}, "birefringence_at_long_wavelengths": 0.043, "birefringence_at_589_nm": 0.048, "abbe_number": 47, "onset_of_direct_absorption_at_1_per_μm_eV": 4.85, "onset_above_band_gap_eV": 1.15, "onset_of_direct_absorption_at_10_per_μm_eV": 5.01, "direct_absorption_at_589_nm_per_μm": 0, "efficiency_of_an_ideal_solar_cell_0.5_μm_thick_by_direct_absorption_percent": 0.0}, "ground_state": {"method": "r²SCAN+U", "program": "dft", "energy_above_hull_meV_per_atom": 26, "magnetic_order": "ferromagnetic", "kind_of_order_is_decided_in_this_method": false}, "notes_on_the_results": {"notes": ["Every transition is moved up by 0.96 eV, which makes the least direct gap 3.89 eV, as in HSE06. The band gap in HSE06 is 3.69 eV, and without phonons nothing is absorbed between the two.", "The transition across r²SCAN+U's least direct gap, at Γ, is forbidden or nearly so: its Kane energy 2|p|²/m is under 0.01 eV. The first transition at that point whose mean Kane energy is 1 eV or more lies 1.91 eV higher.", "Direct absorption that is under 1 per μm, but can still matter in a thick piece, begins at the least direct gap of 3.89 eV.", "Some polarisation reaches 1 per μm at 4.83 eV, and at 5.99 eV all of them do, a spread of 1.16 eV. The first polarisation lies at 55° from b and the last at 30° from b, 83° apart. In between, the strongest absorption falls back to 1.6 per μm, at 5.46 eV.", "Up to 11 eV, the mean ε₂, smoothed by 0.1 eV, has peaks of 0.47 at 5.0 eV, 1.5 at 7.1 eV, 1.5 at 7.7 eV and 2.0 at 9.3 eV.", "The remaining notes are on the crystal's structure and ground state.", "The magnetic order is undecided, since the lowest states are too close to rank with confidence.", "The gap depends on the order: in r²SCAN+U and on the same k-points, another state, with opposed spins and no net moment, has a gap that is 0.08 eV wider."]}, "run_times": {"this_property": ["HSE06 single point with band energies (14 atoms, 36 k-points, bands at 6 k-points, spin-polarised): 59 s on 16 vCPUs (Intel Xeon).", "r²SCAN+U single point with independent-particle optics (14 atoms, 180 k-points, 110 bands, k·p interpolation between the k-points, spin-polarised): 2.0 min on 16 vCPUs (Intel Xeon).", "r²SCAN+U single point with independent-particle optics (14 atoms, 180 k-points, 1 k-point for the optics, 30 empty bands, spin-polarised): 2.8 min on 16 vCPUs (Intel Xeon).", "Together these used 93 vCPU-minutes."]}}